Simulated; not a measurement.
{"formula": "Hf(Se2O5)(SeO4)", "space_group": "Cc", "property": "orbital make-up of the electronic states", "method": {"name": "r²SCAN, with Löwdin's projections of the states", "program": "our DFT code", "known_error": "In our tests on 61 crystals, our DFT code and VASP agreed within 0.05 eV on a centre and 1 point on a share nine times in ten, but another choice of orbitals often changes a share by 10 to 60% of itself, and typically moves a centre by 0.1 eV, or by 0.3 for an early metal's d and 0.7 for a metal's p."}, "notes": ["Our DFT code projects the states on free atoms' orbitals, made orthogonal by Löwdin's method, and our own script averages over energy, so counts and shares are approximate.", "A shell's centre is the mean energy of the middle 80% of its filled states, over all its element's atoms, and its marks are the means around their 10% and 90% points. Its count includes its share of the bonds, so a formally empty shell has one too.", "What a shell has below the lowest energy that is counted, as in the 2s bands of N, O and F, is left out, so its count can be short.", "Energies are from the valence-band top, and states are counted down to −12 eV. A shell may have gaps between its marks, so its centre is a mean and needn't be a level. Weight in a distant band can pull a mark far out, and the centre too.", "The shares of the highest filled and the lowest empty state are means over any states that are degenerate with them. Those within 0.3 eV can differ, since a flatter band nearby can outweigh that state.", "The rest of the states lies in shells that aren't named, such as most elements' outer s, or in no orbital, as between the atoms. Most metals' empty p shells aren't projected on, so their neighbours' counts and shares take in part of that weight.", "These states are calculated without spin–orbit coupling, which would split Hf 5d and Se 4p.", "The remaining notes are on the crystal's structure and ground state.", "The gap in r²SCAN is typically 20 to 30% too narrow, by our tests."], "values": {"filled_shells": {"Hf 5d": {"electrons_per_atom": 1.7, "centre_eV": -3.8, "lower_mark_eV": -7.7, "upper_mark_eV": -1.5}, "Se 4p": {"electrons_per_atom": 1.8, "centre_eV": -5.1, "lower_mark_eV": -6.9, "upper_mark_eV": -1.7}, "O 2p": {"electrons_per_atom": 4.8, "centre_eV": -2.51, "lower_mark_eV": -6.3, "upper_mark_eV": -0.5}}, "shares_within_0.3_eV_of_the_valence_band_top_percent": {"O 2p": 88, "Se 4p": 5, "Hf 5d": 1, "the rest": 7}, "shares_within_0.3_eV_of_the_conduction_band_bottom_percent": {"Se 4p": 44, "O 2p": 24, "Hf 5d": 15, "the rest": 16}, "shares_of_the_highest_filled_state_percent": {"O 2p": 85, "Se 4p": 6, "Hf 5d": 2, "the rest": 8}, "shares_of_the_lowest_empty_state_percent": {"Se 4p": 47, "O 2p": 21, "Hf 5d": 16, "the rest": 15}}, "structure": {"cell": {"a": 13.9, "b": 6.809, "c": 10.064, "beta": 119.7}, "sites": [["Hf", "4a", 0, 0.1999, 0], ["Se", "4a", 0.1212, 0.4857, 0.8126], ["Se", "4a", 0.2649, 0.0039, 0.2997], ["Se", "4a", 0.3475, 0.393, 0.7044], ["O", "4a", 0.0416, 0.4636, 0.1261], ["O", "4a", 0.049, 0.327, 0.8553], ["O", "4a", 0.1513, 0.0713, 0.1373], ["O", "4a", 0.1516, 0.3166, 0.4139], ["O", "4a", 0.2291, 0.3655, 0.8347], ["O", "4a", 0.3367, 0.1293, 0.718], ["O", "4a", 0.3434, 0.2042, 0.3321], ["O", "4a", 0.4278, 0.3781, 0.6239], ["O", "4a", 0.449, 0.4395, 0.8841]], "relaxed_in": "r²SCAN", "starting_structure": "a calculated one from the Alexandria database"}, "ground_state": {"method": "r²SCAN", "program": "our DFT code", "energy_above_hull_meV_per_atom": 28, "magnetic_order": "none"}, "run_times": {"this_property": ["Our DFT code, r²SCAN single point with density of states (26 atoms, 5×5×5 k-mesh, 10×10×10 k-mesh for the density of states): 3.6 min on 16 vCPUs (AMD EPYC)."]}}